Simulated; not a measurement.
{"formula": "CuScHfS4", "space_group": "Imma", "property": "band gap under pressure", "method": {"name": "r²SCAN, from cells of slightly less and more volume with the shape and atoms relaxed, at 0 K", "program": "dft", "known_error": "In our tests of r²SCAN on nine mostly stiff crystals without moments, the gap's dE/d ln V was on average 1.0 eV from the measured one and its dE/dP 7 meV per GPa, though a soft crystal's error per GPa can be many times that."}, "notes": ["The slopes leave out spin–orbit coupling, which can change them.", "The remaining notes are on the crystal's structure and ground state.", "r²SCAN puts Cu's and Ag's filled d levels too high, so such a compound's gap is typically 0.6 to 1.1 eV too narrow, and can close."], "structure": {"cell": {"a": 7.343, "b": 7.343, "c": 10.401}, "sites": [["Cu", "4e", 0, 0.25, 0.6202], ["Sc", "4a", 0, 0, 0], ["Hf", "4c", 0.25, 0.25, 0.25], ["S", "8h", 0, 0.0076, 0.2493], ["S", "8i", 0.2442, 0.25, 0.0066]], "relaxed_in": "r²SCAN", "starting_structure": "a calculated one from the Alexandria database"}, "values": {"gap_slope_with_pressure_meV_per_GPa": -33.3, "gap_slope_with_log_volume_eV": 2.87, "least_direct_gap_slope_with_log_volume_eV": 2.87, "hydrostatic_bulk_modulus_GPa": 86.0}, "ground_state": {"method": "r²SCAN", "program": "dft", "energy_above_hull_meV_per_atom": 0, "band_gap_eV": 0.18, "band_gap_with_spin_orbit_eV": 0.18, "magnetic_order": "none"}, "notes_on_the_results": {"notes": ["With 1% less and more volume (steps of 0.01 in ln V), and the shape and atoms relaxed, the pressure changes by +0.88 and −0.84 GPa, which is a bulk modulus of 86.0 GPa. Each 1% of volume changes a by 0.31%, b by 0.36% and c by 0.33%.", "The r²SCAN gap changes by −29 meV when squeezed and by +28 meV when stretched, so dE/d ln V is 2.87 eV and dE/dP is −33.3 meV per GPa.", "The gap stays direct, so the least direct gap has nearly the same slope."]}, "run_times": {"this_property": ["r²SCAN relaxation in a fixed cell, 6 runs (14 atoms, 5×5×5 k-mesh): from 11 s (1 step) to 19 s (4 steps) on 16 vCPUs (AMD EPYC), summing to 89 s.", "r²SCAN single point with band energies, 3 runs (14 atoms, 72 k-points): from 12 s (bands at 95 k-points) to 16 s (bands at 94 k-points) on 16 vCPUs (AMD EPYC), summing to 41 s.", "Together these used 35 vCPU-minutes."]}}